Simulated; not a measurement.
{"material": "amorphous Sc₀.₉Y₀.₁O₁.₅ on GaN", "family": "amorphous insulators on GaN and silicon carbide", "design": {"channel": "GaN", "host": "Sc", "guest": "Y", "share": 0.1, "nitrogen": 0}, "what": "one periodic stack of amorphous Sc₀.₉Y₀.₁O₁.₅ and GaN(0001), with two interfaces", "formula": "Ga120Sc40Y4H18N120O75", "method": "Quenched from the melt with the learned potential PET-MAD, and partly relaxed in r²SCAN with the channel's inner planes held. The barriers use this stack's line-up, HSE06 edges for the channel, and dielectric-dependent PBE0 edges for the vibrating glass. The channel is two mirrored halves, whose backs are capped with hydrogen and face each other across a gap.", "check_against_measurements": {"summary": "Barriers for holes were compared with 18 photoemission values from three groups, mostly of simple oxides on GaN. A change of insulator within one group's values was 0.63 eV off, against 1.03 eV for predicting no change, but among the metal oxides alone it was hardly better than predicting no change. Barriers for electrons failed the same check (1.6 eV off, no better than no change), and oxynitrides, the interface's own dipole and the other properties are unchecked.", "properties": {"barrier for holes": {"bar": "missed, with an error in a change of 0.63 eV, where 0.5 was allowed and predicting no change gives 1.03", "least_change_taken_as_resolved": "0.65 eV"}}, "failed": {"barrier for electrons": "an error in a change of 1.63 eV, against a bar of 0.50 and 1.60 for predicting no change"}}, "known_limit": "Against 12 measured cases on GaN and SiC, ten of this method's conduction edges were within about 0.8 eV, as often high as low. MgO's was about 3 eV too low, and that of an oxide of Al and Ti 1.5 eV too high. So a change in the barrier for electrons between insulators was no better than predicting none.", "caveats": ["By our own rule, a cell is partly crystallised if its cations' strongest Bragg peak is over half a perfect crystal's. Glassy ones have 0.15 to 0.4 of it, and some lie between.", "The hybrid's gaps of these glasses can miss those of real films by about 2 eV either way. Silica's is 9.9 eV against a measured 8.9 (Afanas'ev and Stesmans, 2000), and MgO's barriers on GaN are 2.3 eV for holes and 0.1 for electrons, against a measured 1.2 and 2.8 (Supardan and colleagues, 2019)."], "quench_ps": 13.8, "partly_crystallised": false, "strongest_bragg_peak_of_the_cations": 0.21, "barriers_ev": {"electrons": 1.332, "holes": 1.473}, "r2scan_gap_at_one_k_point_ev": 2.185, "largest_force_left_ev_angstrom": 0.112, "structure_from_learned_potential": {"lattice_angstrom": [[9.567, 5.524, 0.0], [-9.567, 5.524, 0.0], [0.0, 0.0, 44.641]], "sites_fractional": [["Ga", 0.0028, 0.503, 0.6295], ["Ga", 0.169, 0.8329, 0.6291], ["Ga", 0.0038, 0.0021, 0.628], ["Ga", 0.1712, 0.3371, 0.628], ["Ga", 0.3387, 0.6675, 0.6294], ["Ga", 0.3345, 0.1654, 0.6278], ["Ga", 0.5004, 0.4982, 0.6274], ["Ga", 0.6716, 0.8385, 0.6288], ["Ga", 0.5034, 0.0, 0.6288], ["Ga", 0.6665, 0.3329, 0.6264], ["Ga", 0.8355, 0.6691, 0.6274], ["Ga", 0.8382, 0.1697, 0.6273], ["N", 0.1704, 0.6672, 0.6151], ["N", 0.3353, 0.9977, 0.6142], ["N", 0.1697, 0.1692, 0.6142], ["N", 0.3366, 0.5032, 0.6134], ["N", 0.5023, 0.834, 0.6144], ["N", 0.5006, 0.3318, 0.6129], ["N", 0.6676, 0.6688, 0.6147], ["N", 0.838, 0.0035, 0.6134], ["N", 0.6691, 0.1664, 0.614], ["N", 0.8356, 0.5003, 0.614], ["N", 0.0047, 0.8351, 0.614], ["N", 0.0029, 0.3375, 0.614], ["Ga", 0.1673, 0.6666, 0.5709], ["Ga", 0.3336, 0.9994, 0.5705], ["Ga", 0.167, 0.1671, 0.5704], ["Ga", 0.3337, 0.5007, 0.5702], ["Ga", 0.5001, 0.8332, 0.5707], ["Ga", 0.4997, 0.3331, 0.5697], ["Ga", 0.6666, 0.6671, 0.5706], ["Ga", 0.8339, 0.0003, 0.5701], ["Ga", 0.6667, 0.1661, 0.5702], ["Ga", 0.8342, 0.5001, 0.5703], ["Ga", 0.0011, 0.8338, 0.5703], ["Ga", 0.0005, 0.3343, 0.5704], ["N", 0.0, 0.5, 0.556], ["N", 0.1667, 0.8333, 0.556], ["N", 0.0, 0.0, 0.556], ["N", 0.1667, 0.3333, 0.556], ["N", 0.3333, 0.6667, 0.556], ["N", 0.3333, 0.1667, 0.556], ["N", 0.5, 0.5, 0.556], ["N", 0.6667, 0.8333, 0.556], ["N", 0.5, 0.0, 0.556], ["N", 0.6667, 0.3333, 0.556], ["N", 0.8333, 0.6667, 0.556], ["N", 0.8333, 0.1667, 0.556], ["Ga", 0.0, 0.5, 0.5122], ["Ga", 0.1667, 0.8333, 0.5122], ["Ga", 0.0, 0.0, 0.5122], ["Ga", 0.1667, 0.3333, 0.5122], ["Ga", 0.3333, 0.6667, 0.5122], ["Ga", 0.3333, 0.1667, 0.5122], ["Ga", 0.5, 0.5, 0.5122], ["Ga", 0.6667, 0.8333, 0.5122], ["Ga", 0.5, 0.0, 0.5122], ["Ga", 0.6667, 0.3333, 0.5122], ["Ga", 0.8333, 0.6667, 0.5122], ["Ga", 0.8333, 0.1667, 0.5122], ["N", 0.1667, 0.6667, 0.4978], ["N", 0.3333, 1.0, 0.4978], ["N", 0.1667, 0.1667, 0.4978], ["N", 0.3333, 0.5, 0.4978], ["N", 0.5, 0.8333, 0.4978], ["N", 0.5, 0.3333, 0.4978], ["N", 0.6667, 0.6667, 0.4978], ["N", 0.8333, 1.0, 0.4978], ["N", 0.6667, 0.1667, 0.4978], ["N", 0.8333, 0.5, 0.4978], ["N", 0.0, 0.8333, 0.4978], ["N", 1.0, 0.3333, 0.4978], ["Ga", 0.1667, 0.6667, 0.454], ["Ga", 0.3333, 1.0, 0.454], ["Ga", 0.1667, 0.1667, 0.454], ["Ga", 0.3333, 0.5, 0.454], ["Ga", 0.5, 0.8333, 0.454], ["Ga", 0.5, 0.3333, 0.454], ["Ga", 0.6667, 0.6667, 0.454], ["Ga", 0.8333, 1.0, 0.454], ["Ga", 0.6667, 0.1667, 0.454], ["Ga", 0.8333, 0.5, 0.454], ["Ga", 0.0, 0.8333, 0.454], ["Ga", 1.0, 0.3333, 0.454], ["N", 0.0, 0.5, 0.4396], ["N", 0.1667, 0.8333, 0.4396], ["N", 0.0, 0.0, 0.4396], ["N", 0.1667, 0.3333, 0.4396], ["N", 0.3333, 0.6667, 0.4396], ["N", 0.3333, 0.1667, 0.4396], ["N", 0.5, 0.5, 0.4396], ["N", 0.6667, 0.8333, 0.4396], ["N", 0.5, 0.0, 0.4396], ["N", 0.6667, 0.3333, 0.4396], ["N", 0.8333, 0.6667, 0.4396], ["N", 0.8333, 0.1667, 0.4396], ["Ga", 0.0, 0.5, 0.3958], ["Ga", 0.1667, 0.8333, 0.3958], ["Ga", 0.0, 0.0, 0.3958], ["Ga", 0.1667, 0.3333, 0.3958], ["Ga", 0.3333, 0.6667, 0.3958], ["Ga", 0.3333, 0.1667, 0.3958], ["Ga", 0.5, 0.5, 0.3958], ["Ga", 0.6667, 0.8333, 0.3958], ["Ga", 0.5, 0.0, 0.3958], ["Ga", 0.6667, 0.3333, 0.3958], ["Ga", 0.8333, 0.6667, 0.3958], ["Ga", 0.8333, 0.1667, 0.3958], ["N", 0.1667, 0.6667, 0.3815], ["N", 0.3333, 1.0, 0.3815], ["N", 0.1667, 0.1667, 0.3815], ["N", 0.3333, 0.5, 0.3815], ["N", 0.5, 0.8333, 0.3815], ["N", 0.5, 0.3333, 0.3815], ["N", 0.6667, 0.6667, 0.3815], ["N", 0.8333, 1.0, 0.3815], ["N", 0.6667, 0.1667, 0.3815], ["N", 0.8333, 0.5, 0.3815], ["N", 0.0, 0.8333, 0.3815], ["N", 1.0, 0.3333, 0.3815], ["H", 0.3333, 1.0, 0.3586], ["H", 0.1667, 0.1667, 0.3586], ["H", 0.3333, 0.5, 0.3586], ["H", 0.5, 0.8333, 0.3586], ["H", 0.6667, 0.6667, 0.3586], ["H", 0.6667, 0.1667, 0.3586], ["H", 0.8333, 0.5, 0.3586], ["H", 0.0, 0.8333, 0.3586], ["H", 1.0, 0.3333, 0.3586], ["Ga", 0.0013, 0.4996, 0.9996], ["Ga", 0.1675, 0.834, 0.9993], ["Ga", 0.0008, 0.9989, 0.0006], ["Ga", 0.1655, 0.3309, 0.999], ["Ga", 0.3326, 0.6662, 0.0008], ["Ga", 0.3312, 0.1658, 0.9988], ["Ga", 0.4991, 0.4982, 0.9999], ["Ga", 0.6693, 0.8341, 0.0006], ["Ga", 0.4996, 0.9987, 0.9996], ["Ga", 0.6652, 0.3297, 0.9989], ["Ga", 0.8323, 0.6615, 0.9995], ["Ga", 0.8358, 0.1683, 1.0], ["N", 0.167, 0.6673, 0.0145], ["N", 0.3337, 0.0006, 0.0141], ["N", 0.1663, 0.1657, 0.0145], ["N", 0.3322, 0.4979, 0.0137], ["N", 0.5013, 0.8331, 0.0141], ["N", 0.4987, 0.3315, 0.0135], ["N", 0.6666, 0.665, 0.0144], ["N", 0.8344, 0.0008, 0.0143], ["N", 0.6666, 0.1651, 0.0142], ["N", 0.8325, 0.4961, 0.0137], ["N", 0.9988, 0.8299, 0.0138], ["N", 0.0017, 0.334, 0.0146], ["Ga", 0.1665, 0.6669, 0.058], ["Ga", 0.3334, 0.0002, 0.0578], ["Ga", 0.1671, 0.1669, 0.058], ["Ga", 0.333, 0.4993, 0.0578], ["Ga", 0.5004, 0.8337, 0.058], ["Ga", 0.4999, 0.3328, 0.0576], ["Ga", 0.6668, 0.6663, 0.0581], ["Ga", 0.8336, 0.0005, 0.0581], ["Ga", 0.6668, 0.1667, 0.0579], ["Ga", 0.8333, 0.4992, 0.0577], ["Ga", 0.0001, 0.8327, 0.0578], ["Ga", 0.0005, 0.3336, 0.058], ["N", 0.0, 0.5, 0.0725], ["N", 0.1667, 0.8333, 0.0725], ["N", 0.0, 0.0, 0.0725], ["N", 0.1667, 0.3333, 0.0725], ["N", 0.3333, 0.6667, 0.0725], ["N", 0.3333, 0.1667, 0.0725], ["N", 0.5, 0.5, 0.0725], ["N", 0.6667, 0.8333, 0.0725], ["N", 0.5, 0.0, 0.0725], ["N", 0.6667, 0.3333, 0.0725], ["N", 0.8333, 0.6667, 0.0725], ["N", 0.8333, 0.1667, 0.0725], ["Ga", 0.0, 0.5, 0.1164], ["Ga", 0.1667, 0.8333, 0.1164], ["Ga", 0.0, 0.0, 0.1164], ["Ga", 0.1667, 0.3333, 0.1164], ["Ga", 0.3333, 0.6667, 0.1164], ["Ga", 0.3333, 0.1667, 0.1164], ["Ga", 0.5, 0.5, 0.1164], ["Ga", 0.6667, 0.8333, 0.1164], ["Ga", 0.5, 0.0, 0.1164], ["Ga", 0.6667, 0.3333, 0.1164], ["Ga", 0.8333, 0.6667, 0.1164], ["Ga", 0.8333, 0.1667, 0.1164], ["N", 0.1667, 0.6667, 0.1307], ["N", 0.3333, 1.0, 0.1307], ["N", 0.1667, 0.1667, 0.1307], ["N", 0.3333, 0.5, 0.1307], ["N", 0.5, 0.8333, 0.1307], ["N", 0.5, 0.3333, 0.1307], ["N", 0.6667, 0.6667, 0.1307], ["N", 0.8333, 1.0, 0.1307], ["N", 0.6667, 0.1667, 0.1307], ["N", 0.8333, 0.5, 0.1307], ["N", 0.0, 0.8333, 0.1307], ["N", 1.0, 0.3333, 0.1307], ["Ga", 0.1667, 0.6667, 0.1745], ["Ga", 0.3333, 1.0, 0.1745], ["Ga", 0.1667, 0.1667, 0.1745], ["Ga", 0.3333, 0.5, 0.1745], ["Ga", 0.5, 0.8333, 0.1745], ["Ga", 0.5, 0.3333, 0.1745], ["Ga", 0.6667, 0.6667, 0.1745], ["Ga", 0.8333, 1.0, 0.1745], ["Ga", 0.6667, 0.1667, 0.1745], ["Ga", 0.8333, 0.5, 0.1745], ["Ga", 0.0, 0.8333, 0.1745], ["Ga", 1.0, 0.3333, 0.1745], ["N", 0.0, 0.5, 0.1889], ["N", 0.1667, 0.8333, 0.1889], ["N", 0.0, 0.0, 0.1889], ["N", 0.1667, 0.3333, 0.1889], ["N", 0.3333, 0.6667, 0.1889], ["N", 0.3333, 0.1667, 0.1889], ["N", 0.5, 0.5, 0.1889], ["N", 0.6667, 0.8333, 0.1889], ["N", 0.5, 0.0, 0.1889], ["N", 0.6667, 0.3333, 0.1889], ["N", 0.8333, 0.6667, 0.1889], ["N", 0.8333, 0.1667, 0.1889], ["Ga", 0.0, 0.5, 0.2327], ["Ga", 0.1667, 0.8333, 0.2327], ["Ga", 0.0, 0.0, 0.2327], ["Ga", 0.1667, 0.3333, 0.2327], ["Ga", 0.3333, 0.6667, 0.2327], ["Ga", 0.3333, 0.1667, 0.2327], ["Ga", 0.5, 0.5, 0.2327], ["Ga", 0.6667, 0.8333, 0.2327], ["Ga", 0.5, 0.0, 0.2327], ["Ga", 0.6667, 0.3333, 0.2327], ["Ga", 0.8333, 0.6667, 0.2327], ["Ga", 0.8333, 0.1667, 0.2327], ["N", 0.1667, 0.6667, 0.2471], ["N", 0.3333, 1.0, 0.2471], ["N", 0.1667, 0.1667, 0.2471], ["N", 0.3333, 0.5, 0.2471], ["N", 0.5, 0.8333, 0.2471], ["N", 0.5, 0.3333, 0.2471], ["N", 0.6667, 0.6667, 0.2471], ["N", 0.8333, 1.0, 0.2471], ["N", 0.6667, 0.1667, 0.2471], ["N", 0.8333, 0.5, 0.2471], ["N", 0.0, 0.8333, 0.2471], ["N", 1.0, 0.3333, 0.2471], ["H", 0.3333, 1.0, 0.2699], ["H", 0.1667, 0.1667, 0.2699], ["H", 0.3333, 0.5, 0.2699], ["H", 0.5, 0.8333, 0.2699], ["H", 0.6667, 0.6667, 0.2699], ["H", 0.6667, 0.1667, 0.2699], ["H", 0.8333, 0.5, 0.2699], ["H", 0.0, 0.8333, 0.2699], ["H", 1.0, 0.3333, 0.2699], ["O", 0.1727, 0.3605, 0.6685], ["O", 0.5143, 0.007, 0.6708], ["Y", 0.9325, 0.3634, 0.8191], ["Sc", 0.3409, 0.0742, 0.8134], ["O", 0.3292, 0.387, 0.8651], ["Sc", 0.939, 0.5086, 0.8836], ["O", 0.8145, 0.3199, 0.9053], ["O", 0.1133, 0.5129, 0.9025], ["Sc", 0.3414, 0.0126, 0.9351], ["O", 0.7868, 0.4008, 0.8504], ["O", 0.231, 0.0637, 0.9001], ["O", 0.5075, 0.1071, 0.9011], ["Sc", 0.5187, 0.5587, 0.877], ["O", 0.8405, 0.1915, 0.9589], ["Sc", 0.3443, 0.0005, 0.6945], ["O", 0.1249, 0.8944, 0.789], ["Sc", 0.2185, 0.5048, 0.8631], ["O", 0.683, 0.6691, 0.9077], ["Sc", 0.1359, 0.1445, 0.934], ["O", 0.3372, 0.4831, 0.7777], ["Sc", 0.2019, 0.5371, 0.7634], ["O", 0.9951, 0.8124, 0.8414], ["O", 0.3837, 0.641, 0.837], ["O", 0.4729, 0.4607, 0.6675], ["O", 0.8471, 0.6657, 0.6681], ["O", 0.9654, 0.6964, 0.8928], ["O", 0.6922, 0.024, 0.9022], ["Sc", 0.2351, 0.8532, 0.758], ["O", 0.5114, 0.6478, 0.7208], ["O", 0.6759, 0.8275, 0.9586], ["O", 0.0718, 0.566, 0.8464], ["O", 0.1752, 0.8271, 0.6717], ["Y", 0.9947, 0.8343, 0.6991], ["O", 0.2343, 0.7071, 0.7896], ["Sc", 0.8994, 0.1696, 0.7572], ["Sc", 0.4013, 0.8183, 0.8185], ["Sc", 0.0048, 0.3403, 0.9339], ["O", 0.8381, 0.3551, 0.7185], ["O", 0.5049, 0.5075, 0.9576], ["O", 0.5724, 0.8296, 0.7979], ["Sc", 0.8569, 0.0167, 0.6934], ["O", 0.1876, 0.8375, 0.9579], ["Sc", 0.7163, 0.0011, 0.8209], ["O", 0.19, 0.4986, 0.7181], ["O", 0.0123, 0.0998, 0.7787], ["O", 0.1882, 0.9805, 0.7265], ["Sc", 0.802, 0.4994, 0.6927], ["Sc", 0.6661, 0.2033, 0.8691], ["O", 0.3065, 0.1519, 0.9573], ["Sc", 0.8765, 0.0764, 0.8822], ["Sc", 0.1878, 0.6673, 0.6968], ["Sc", 0.6968, 0.6641, 0.7344], ["O", 0.0071, 0.5134, 0.6721], ["O", 0.0123, 0.1835, 0.7203], ["Sc", 0.5056, 0.6753, 0.9394], ["Sc", 0.1515, 0.873, 0.8782], ["O", 0.5513, 0.9647, 0.8478], ["O", 0.8341, 0.8666, 0.7217], ["Sc", 0.6745, 0.166, 0.9358], ["Sc", 0.4916, 0.8995, 0.8901], ["O", 0.5415, 0.3976, 0.8958], ["Sc", 0.5202, 0.6274, 0.8058], ["Sc", 0.3848, 0.2325, 0.8761], ["O", 0.4965, 0.2064, 0.8424], ["Sc", 0.4806, 0.3141, 0.6937], ["Sc", 0.837, 0.8218, 0.9378], ["Sc", 0.0201, 0.3453, 0.6942], ["O", 0.7533, 0.1483, 0.7877], ["O", 0.1223, 0.365, 0.8296], ["O", 0.3362, 0.3182, 0.7234], ["Y", 0.6785, 0.4564, 0.8173], ["O", 0.6863, 0.8752, 0.669], ["O", 0.0019, 0.3829, 0.7694], ["O", 0.1031, 0.6539, 0.7397], ["O", 0.0385, 0.2161, 0.9045], ["Y", 0.5332, 0.8372, 0.7034], ["O", 0.4214, 0.993, 0.7824], ["Sc", 0.4735, 0.3894, 0.763], ["O", 0.661, 0.634, 0.8434], ["O", 0.3414, 0.6721, 0.9588], ["O", 0.4686, 0.416, 0.8122], ["O", 0.502, 0.0131, 0.9581], ["O", 0.9943, 0.9922, 0.6691], ["O", 0.3416, 0.1467, 0.6685], ["O", 0.1477, 0.309, 0.9578], ["O", 0.8159, 0.649, 0.9579], ["O", 0.8514, 0.9495, 0.84], ["O", 0.8206, 0.1762, 0.8487], ["O", 0.9165, 0.9266, 0.8984], ["Sc", 0.835, 0.7678, 0.8698], ["O", 0.6597, 0.3287, 0.6685], ["Sc", 0.6487, 0.482, 0.9354], ["Sc", 0.3499, 0.4914, 0.6964], ["O", 0.8488, 0.1852, 0.6696], ["O", 0.7055, 0.0533, 0.7252], ["O", 0.3508, 0.6707, 0.6719], ["O", 0.995, 0.989, 0.9589], ["O", 0.5121, 0.1585, 0.7191], ["Sc", 0.2637, 0.3163, 0.8164], ["Sc", 0.0231, 0.9786, 0.8143], ["Sc", 0.1717, 0.1441, 0.7446], ["O", 0.284, 0.8357, 0.9035], ["O", 0.6457, 0.5973, 0.7759], ["O", 0.6186, 0.3206, 0.7758], ["O", 0.0272, 0.5106, 0.9585], ["O", 0.6234, 0.4618, 0.7199], ["O", 0.9033, 0.5486, 0.797], ["Sc", 0.1847, 0.6741, 0.9366], ["O", 0.3072, 0.1994, 0.7787], ["O", 0.4479, 0.6871, 0.897], ["Sc", 0.6809, 0.1785, 0.6941], ["O", 0.2667, 0.883, 0.8394], ["Sc", 0.9077, 0.508, 0.7536], ["Sc", 0.0799, 0.7178, 0.817], ["Sc", 0.5914, 0.1417, 0.7615], ["O", 0.3467, 0.843, 0.72], ["O", 0.201, 0.1184, 0.8347], ["O", 0.8753, 0.6406, 0.7271], ["O", 0.6544, 0.3251, 0.9571]]}, "structure_after_r2scan": {"lattice_angstrom": [[9.567, 5.524, 0.0], [-9.567, 5.524, 0.0], [0.0, 0.0, 44.641]], "sites_fractional": [["Ga", 0.0011, 0.5024, 0.6297], ["Ga", 0.1675, 0.8324, 0.6293], ["Ga", 0.0022, 0.0014, 0.6285], ["Ga", 0.1695, 0.3363, 0.6283], ["Ga", 0.3374, 0.6669, 0.6296], ["Ga", 0.3331, 0.1646, 0.6281], ["Ga", 0.4988, 0.4973, 0.628], ["Ga", 0.6701, 0.8377, 0.6291], ["Ga", 0.5017, 0.9991, 0.6291], ["Ga", 0.6648, 0.3322, 0.6268], ["Ga", 0.8339, 0.6682, 0.6277], ["Ga", 0.8365, 0.1689, 0.6276], ["N", 0.1692, 0.6667, 0.6154], ["N", 0.3342, 0.9973, 0.6144], ["N", 0.1683, 0.1685, 0.6145], ["N", 0.3353, 0.5025, 0.6137], ["N", 0.5012, 0.8335, 0.6146], ["N", 0.4992, 0.3313, 0.6132], ["N", 0.6662, 0.6678, 0.6149], ["N", 0.8367, 0.0029, 0.6138], ["N", 0.6675, 0.1659, 0.6143], ["N", 0.8342, 0.4997, 0.6143], ["N", 0.0031, 0.8346, 0.6143], ["N", 0.0015, 0.3369, 0.6143], ["Ga", 0.1673, 0.6667, 0.571], ["Ga", 0.3335, 0.9993, 0.5706], ["Ga", 0.1669, 0.1671, 0.5706], ["Ga", 0.3335, 0.5007, 0.5704], ["Ga", 0.4999, 0.8332, 0.5708], ["Ga", 0.4996, 0.333, 0.57], ["Ga", 0.6664, 0.667, 0.5707], ["Ga", 0.8338, 0.0003, 0.5703], ["Ga", 0.6665, 0.1661, 0.5703], ["Ga", 0.834, 0.5, 0.5704], ["Ga", 0.0009, 0.8338, 0.5705], ["Ga", 0.0004, 0.3342, 0.5706], ["N", 0.0, 0.5, 0.556], ["N", 0.1667, 0.8333, 0.556], ["N", 0.0, 0.0, 0.556], ["N", 0.1667, 0.3333, 0.556], ["N", 0.3333, 0.6667, 0.556], ["N", 0.3333, 0.1667, 0.556], ["N", 0.5, 0.5, 0.556], ["N", 0.6667, 0.8333, 0.556], ["N", 0.5, 0.0, 0.556], ["N", 0.6667, 0.3333, 0.556], ["N", 0.8333, 0.6667, 0.556], ["N", 0.8333, 0.1667, 0.556], ["Ga", 0.0, 0.5, 0.5122], ["Ga", 0.1667, 0.8333, 0.5122], ["Ga", 0.0, 0.0, 0.5122], ["Ga", 0.1667, 0.3333, 0.5122], ["Ga", 0.3333, 0.6667, 0.5122], ["Ga", 0.3333, 0.1667, 0.5122], ["Ga", 0.5, 0.5, 0.5122], ["Ga", 0.6667, 0.8333, 0.5122], ["Ga", 0.5, 0.0, 0.5122], ["Ga", 0.6667, 0.3333, 0.5122], ["Ga", 0.8333, 0.6667, 0.5122], ["Ga", 0.8333, 0.1667, 0.5122], ["N", 0.1667, 0.6667, 0.4978], ["N", 0.3333, 1.0, 0.4978], ["N", 0.1667, 0.1667, 0.4978], ["N", 0.3333, 0.5, 0.4978], ["N", 0.5, 0.8333, 0.4978], ["N", 0.5, 0.3333, 0.4978], ["N", 0.6667, 0.6667, 0.4978], ["N", 0.8333, 1.0, 0.4978], ["N", 0.6667, 0.1667, 0.4978], ["N", 0.8333, 0.5, 0.4978], ["N", 0.0, 0.8333, 0.4978], ["N", 1.0, 0.3333, 0.4978], ["Ga", 0.1667, 0.6667, 0.454], ["Ga", 0.3333, 1.0, 0.454], ["Ga", 0.1667, 0.1667, 0.454], ["Ga", 0.3333, 0.5, 0.454], ["Ga", 0.5, 0.8333, 0.454], ["Ga", 0.5, 0.3333, 0.454], ["Ga", 0.6667, 0.6667, 0.454], ["Ga", 0.8333, 1.0, 0.454], ["Ga", 0.6667, 0.1667, 0.454], ["Ga", 0.8333, 0.5, 0.454], ["Ga", 0.0, 0.8333, 0.454], ["Ga", 1.0, 0.3333, 0.454], ["N", 0.0, 0.5, 0.4396], ["N", 0.1667, 0.8333, 0.4396], ["N", 0.0, 0.0, 0.4396], ["N", 0.1667, 0.3333, 0.4396], ["N", 0.3333, 0.6667, 0.4396], ["N", 0.3333, 0.1667, 0.4396], ["N", 0.5, 0.5, 0.4396], ["N", 0.6667, 0.8333, 0.4396], ["N", 0.5, 0.0, 0.4396], ["N", 0.6667, 0.3333, 0.4396], ["N", 0.8333, 0.6667, 0.4396], ["N", 0.8333, 0.1667, 0.4396], ["Ga", 0.0, 0.5, 0.3958], ["Ga", 0.1667, 0.8333, 0.3958], ["Ga", 0.0, 0.0, 0.3958], ["Ga", 0.1667, 0.3333, 0.3958], ["Ga", 0.3333, 0.6667, 0.3958], ["Ga", 0.3333, 0.1667, 0.3958], ["Ga", 0.5, 0.5, 0.3958], ["Ga", 0.6667, 0.8333, 0.3958], ["Ga", 0.5, 0.0, 0.3958], ["Ga", 0.6667, 0.3333, 0.3958], ["Ga", 0.8333, 0.6667, 0.3958], ["Ga", 0.8333, 0.1667, 0.3958], ["N", 0.1667, 0.6667, 0.3815], ["N", 0.3333, 1.0, 0.3815], ["N", 0.1667, 0.1667, 0.3815], ["N", 0.3333, 0.5, 0.3815], ["N", 0.5, 0.8333, 0.3815], ["N", 0.5, 0.3333, 0.3815], ["N", 0.6667, 0.6667, 0.3815], ["N", 0.8333, 1.0, 0.3815], ["N", 0.6667, 0.1667, 0.3815], ["N", 0.8333, 0.5, 0.3815], ["N", 0.0, 0.8333, 0.3815], ["N", 1.0, 0.3333, 0.3815], ["H", 0.3333, 1.0, 0.3586], ["H", 0.1667, 0.1667, 0.3586], ["H", 0.3333, 0.5, 0.3586], ["H", 0.5, 0.8333, 0.3586], ["H", 0.6667, 0.6667, 0.3586], ["H", 0.6667, 0.1667, 0.3586], ["H", 0.8333, 0.5, 0.3586], ["H", 0.0, 0.8333, 0.3586], ["H", 1.0, 0.3333, 0.3586], ["Ga", 0.0002, 0.5005, 0.9999], ["Ga", 0.166, 0.8342, 0.9996], ["Ga", 0.9984, 0.9989, 0.0008], ["Ga", 0.1632, 0.331, 0.9991], ["Ga", 0.3311, 0.6669, 0.001], ["Ga", 0.3287, 0.1661, 0.9989], ["Ga", 0.4977, 0.4993, 0.0002], ["Ga", 0.6671, 0.8344, 0.0011], ["Ga", 0.4974, 0.9998, 0.9999], ["Ga", 0.6633, 0.3307, 0.9991], ["Ga", 0.8297, 0.6618, 0.9996], ["Ga", 0.8336, 0.1691, 0.0001], ["N", 0.166, 0.6681, 0.0147], ["N", 0.3317, 0.0014, 0.0143], ["N", 0.1641, 0.1659, 0.0146], ["N", 0.3304, 0.4984, 0.0138], ["N", 0.4995, 0.8341, 0.0143], ["N", 0.4968, 0.3321, 0.0136], ["N", 0.665, 0.6657, 0.0148], ["N", 0.8327, 0.0018, 0.0144], ["N", 0.6648, 0.1661, 0.0143], ["N", 0.8312, 0.4968, 0.0138], ["N", 0.9971, 0.8301, 0.0139], ["N", 0.0, 0.3344, 0.0147], ["Ga", 0.1664, 0.667, 0.0581], ["Ga", 0.3332, 0.0004, 0.0578], ["Ga", 0.1667, 0.1669, 0.058], ["Ga", 0.3327, 0.4993, 0.0578], ["Ga", 0.5001, 0.8339, 0.0581], ["Ga", 0.4995, 0.3328, 0.0576], ["Ga", 0.6666, 0.6664, 0.0582], ["Ga", 0.8335, 0.0007, 0.0581], ["Ga", 0.6665, 0.1668, 0.0578], ["Ga", 0.8331, 0.4994, 0.0577], ["Ga", 0.9997, 0.8326, 0.0578], ["Ga", 0.0004, 0.3336, 0.058], ["N", 0.0, 0.5, 0.0725], ["N", 0.1667, 0.8333, 0.0725], ["N", 0.0, 0.0, 0.0725], ["N", 0.1667, 0.3333, 0.0725], ["N", 0.3333, 0.6667, 0.0725], ["N", 0.3333, 0.1667, 0.0725], ["N", 0.5, 0.5, 0.0725], ["N", 0.6667, 0.8333, 0.0725], ["N", 0.5, 0.0, 0.0725], ["N", 0.6667, 0.3333, 0.0725], ["N", 0.8333, 0.6667, 0.0725], ["N", 0.8333, 0.1667, 0.0725], ["Ga", 0.0, 0.5, 0.1164], ["Ga", 0.1667, 0.8333, 0.1164], ["Ga", 0.0, 0.0, 0.1164], ["Ga", 0.1667, 0.3333, 0.1164], ["Ga", 0.3333, 0.6667, 0.1164], ["Ga", 0.3333, 0.1667, 0.1164], ["Ga", 0.5, 0.5, 0.1164], ["Ga", 0.6667, 0.8333, 0.1164], ["Ga", 0.5, 0.0, 0.1164], ["Ga", 0.6667, 0.3333, 0.1164], ["Ga", 0.8333, 0.6667, 0.1164], ["Ga", 0.8333, 0.1667, 0.1164], ["N", 0.1667, 0.6667, 0.1307], ["N", 0.3333, 1.0, 0.1307], ["N", 0.1667, 0.1667, 0.1307], ["N", 0.3333, 0.5, 0.1307], ["N", 0.5, 0.8333, 0.1307], ["N", 0.5, 0.3333, 0.1307], ["N", 0.6667, 0.6667, 0.1307], ["N", 0.8333, 1.0, 0.1307], ["N", 0.6667, 0.1667, 0.1307], ["N", 0.8333, 0.5, 0.1307], ["N", 0.0, 0.8333, 0.1307], ["N", 1.0, 0.3333, 0.1307], ["Ga", 0.1667, 0.6667, 0.1745], ["Ga", 0.3333, 1.0, 0.1745], ["Ga", 0.1667, 0.1667, 0.1745], ["Ga", 0.3333, 0.5, 0.1745], ["Ga", 0.5, 0.8333, 0.1745], ["Ga", 0.5, 0.3333, 0.1745], ["Ga", 0.6667, 0.6667, 0.1745], ["Ga", 0.8333, 1.0, 0.1745], ["Ga", 0.6667, 0.1667, 0.1745], ["Ga", 0.8333, 0.5, 0.1745], ["Ga", 0.0, 0.8333, 0.1745], ["Ga", 1.0, 0.3333, 0.1745], ["N", 0.0, 0.5, 0.1889], ["N", 0.1667, 0.8333, 0.1889], ["N", 0.0, 0.0, 0.1889], ["N", 0.1667, 0.3333, 0.1889], ["N", 0.3333, 0.6667, 0.1889], ["N", 0.3333, 0.1667, 0.1889], ["N", 0.5, 0.5, 0.1889], ["N", 0.6667, 0.8333, 0.1889], ["N", 0.5, 0.0, 0.1889], ["N", 0.6667, 0.3333, 0.1889], ["N", 0.8333, 0.6667, 0.1889], ["N", 0.8333, 0.1667, 0.1889], ["Ga", 0.0, 0.5, 0.2327], ["Ga", 0.1667, 0.8333, 0.2327], ["Ga", 0.0, 0.0, 0.2327], ["Ga", 0.1667, 0.3333, 0.2327], ["Ga", 0.3333, 0.6667, 0.2327], ["Ga", 0.3333, 0.1667, 0.2327], ["Ga", 0.5, 0.5, 0.2327], ["Ga", 0.6667, 0.8333, 0.2327], ["Ga", 0.5, 0.0, 0.2327], ["Ga", 0.6667, 0.3333, 0.2327], ["Ga", 0.8333, 0.6667, 0.2327], ["Ga", 0.8333, 0.1667, 0.2327], ["N", 0.1667, 0.6667, 0.2471], ["N", 0.3333, 1.0, 0.2471], ["N", 0.1667, 0.1667, 0.2471], ["N", 0.3333, 0.5, 0.2471], ["N", 0.5, 0.8333, 0.2471], ["N", 0.5, 0.3333, 0.2471], ["N", 0.6667, 0.6667, 0.2471], ["N", 0.8333, 1.0, 0.2471], ["N", 0.6667, 0.1667, 0.2471], ["N", 0.8333, 0.5, 0.2471], ["N", 0.0, 0.8333, 0.2471], ["N", 1.0, 0.3333, 0.2471], ["H", 0.3333, 1.0, 0.2699], ["H", 0.1667, 0.1667, 0.2699], ["H", 0.3333, 0.5, 0.2699], ["H", 0.5, 0.8333, 0.2699], ["H", 0.6667, 0.6667, 0.2699], ["H", 0.6667, 0.1667, 0.2699], ["H", 0.8333, 0.5, 0.2699], ["H", 0.0, 0.8333, 0.2699], ["H", 1.0, 0.3333, 0.2699], ["O", 0.1687, 0.3594, 0.6688], ["O", 0.5097, 0.0051, 0.6711], ["Y", 0.9228, 0.3627, 0.8191], ["Sc", 0.3322, 0.0753, 0.8135], ["O", 0.3175, 0.3888, 0.8655], ["Sc", 0.9304, 0.5084, 0.8835], ["O", 0.8058, 0.3187, 0.9052], ["O", 0.1045, 0.5124, 0.9026], ["Sc", 0.3351, 0.0118, 0.9352], ["O", 0.7766, 0.4018, 0.8504], ["O", 0.2232, 0.0631, 0.9005], ["O", 0.5031, 0.1054, 0.9018], ["Sc", 0.5091, 0.5579, 0.8772], ["O", 0.8342, 0.1929, 0.9592], ["Sc", 0.3395, 0.9992, 0.6947], ["O", 0.1187, 0.8973, 0.7893], ["Sc", 0.2105, 0.5085, 0.8632], ["O", 0.6728, 0.6676, 0.9081], ["Sc", 0.1278, 0.1417, 0.9341], ["O", 0.3292, 0.4842, 0.7785], ["Sc", 0.1958, 0.539, 0.7633], ["O", 0.9877, 0.8141, 0.8415], ["O", 0.3751, 0.644, 0.837], ["O", 0.4709, 0.4615, 0.6681], ["O", 0.8421, 0.6638, 0.6684], ["O", 0.9559, 0.6963, 0.8928], ["O", 0.6834, 0.0161, 0.9031], ["Sc", 0.2278, 0.8537, 0.7581], ["O", 0.5043, 0.6458, 0.7215], ["O", 0.671, 0.8253, 0.9594], ["O", 0.0628, 0.5679, 0.8466], ["O", 0.1712, 0.8261, 0.6719], ["Y", 0.99, 0.8316, 0.6992], ["O", 0.2245, 0.7069, 0.7897], ["Sc", 0.8919, 0.171, 0.7571], ["Sc", 0.3938, 0.8208, 0.8181], ["Sc", 0.9992, 0.3401, 0.9341], ["O", 0.832, 0.3524, 0.7189], ["O", 0.5017, 0.5089, 0.9582], ["O", 0.5652, 0.8308, 0.798], ["Sc", 0.8523, 0.0145, 0.6936], ["O", 0.1849, 0.836, 0.9584], ["Sc", 0.7089, 0.0023, 0.8209], ["O", 0.1845, 0.4978, 0.7182], ["O", 0.0041, 0.1022, 0.7793], ["O", 0.1833, 0.9805, 0.7268], ["Sc", 0.7965, 0.4972, 0.6929], ["Sc", 0.6547, 0.2046, 0.8687], ["O", 0.2984, 0.1492, 0.9578], ["Sc", 0.8672, 0.0753, 0.8824], ["Sc", 0.1838, 0.6668, 0.6967], ["Sc", 0.6905, 0.6616, 0.7344], ["O", 0.0024, 0.5123, 0.6724], ["O", 0.0063, 0.183, 0.7206], ["Sc", 0.5024, 0.6753, 0.9392], ["Sc", 0.1439, 0.8728, 0.8782], ["O", 0.5434, 0.9656, 0.8477], ["O", 0.83, 0.8651, 0.722], ["Sc", 0.668, 0.1652, 0.9356], ["Sc", 0.484, 0.8984, 0.8898], ["O", 0.5293, 0.3956, 0.8959], ["Sc", 0.5111, 0.6284, 0.8059], ["Sc", 0.3702, 0.2333, 0.8756], ["O", 0.4846, 0.2042, 0.8431], ["Sc", 0.4755, 0.3127, 0.694], ["Sc", 0.8307, 0.82, 0.9377], ["Sc", 0.0159, 0.3443, 0.6942], ["O", 0.746, 0.1504, 0.7878], ["O", 0.1112, 0.3648, 0.8304], ["O", 0.3303, 0.3174, 0.7238], ["Y", 0.6695, 0.4584, 0.8171], ["O", 0.6818, 0.8723, 0.6693], ["O", 0.9965, 0.3846, 0.7698], ["O", 0.0974, 0.6545, 0.7393], ["O", 0.0286, 0.2128, 0.9051], ["Y", 0.528, 0.8358, 0.7034], ["O", 0.4122, 0.9924, 0.7827], ["Sc", 0.463, 0.3886, 0.7634], ["O", 0.6509, 0.6351, 0.8435], ["O", 0.3396, 0.6734, 0.9591], ["O", 0.4582, 0.4166, 0.8133], ["O", 0.4965, 0.015, 0.9586], ["O", 0.991, 0.9912, 0.6696], ["O", 0.3374, 0.1457, 0.6689], ["O", 0.1408, 0.3068, 0.9581], ["O", 0.809, 0.6479, 0.9583], ["O", 0.8432, 0.9499, 0.8404], ["O", 0.8092, 0.1755, 0.849], ["O", 0.9079, 0.9254, 0.8984], ["Sc", 0.8263, 0.7689, 0.8694], ["O", 0.655, 0.3268, 0.6689], ["Sc", 0.6423, 0.4813, 0.9352], ["Sc", 0.3451, 0.4905, 0.6966], ["O", 0.8444, 0.1837, 0.6698], ["O", 0.7016, 0.0509, 0.7249], ["O", 0.347, 0.6696, 0.6721], ["O", 0.9881, 0.9865, 0.9593], ["O", 0.5069, 0.1568, 0.7193], ["Sc", 0.2528, 0.3176, 0.8165], ["Sc", 0.0154, 0.9799, 0.8144], ["Sc", 0.1628, 0.1429, 0.7445], ["O", 0.2771, 0.8365, 0.9036], ["O", 0.6351, 0.5944, 0.776], ["O", 0.6019, 0.3149, 0.7772], ["O", 0.0273, 0.5116, 0.9591], ["O", 0.6181, 0.4585, 0.7206], ["O", 0.8946, 0.5482, 0.7967], ["Sc", 0.1825, 0.6737, 0.9364], ["O", 0.295, 0.201, 0.7793], ["O", 0.4374, 0.6852, 0.8972], ["Sc", 0.6756, 0.1758, 0.6942], ["O", 0.2585, 0.8834, 0.8395], ["Sc", 0.903, 0.5076, 0.7535], ["Sc", 0.0709, 0.7181, 0.8169], ["Sc", 0.5824, 0.1411, 0.7619], ["O", 0.3413, 0.8414, 0.7204], ["O", 0.1932, 0.1198, 0.8353], ["O", 0.8691, 0.639, 0.7272], ["O", 0.6497, 0.3267, 0.9575]]}, "definitions": "The barrier for holes is the channel's valence edge less the insulator's, and that for electrons is the insulator's conduction edge less the channel's. By our own rule, the glass's valence edge passes over one filled level for every 20 anions, which in oxides usually puts it 0.2 to 0.7 eV under the highest, and with nitrogen can put it further. Its conduction edge passes over up to as many empty levels that are spread over fewer than ten atoms.", "run_times": ["r²SCAN and HSE06 on the channel's crystal (4 atoms): 11 s on 16 vCPUs (Intel Xeon).", "melt, quench and vibrations of the glass with PET-MAD, 6 runs (105 atoms): 2,386 to 2,603 s each on 4 vCPUs (AMD EPYC).", "r²SCAN relaxation of the glass in the DFT code, 6 runs (105 atoms): 114 to 541 s each on 16 vCPUs (AMD EPYC, Intel Xeon).", "levels of the glass in the DFT code, once with HSE06 and twice with dielectric-dependent PBE0, 6 runs (105 atoms): 215 to 831 s each on 16 vCPUs (AMD EPYC, Intel Xeon).", "melt and quench of the insulator on the channel with PET-MAD, 10 runs (287 atoms): 735 to 1,824 s each on 16 vCPUs (AMD EPYC, Intel Xeon).", "r²SCAN relaxation of the stack in the DFT code, 10 runs (377 atoms): 282 to 968 s each on 16 vCPUs (AMD EPYC, Intel Xeon)."]}